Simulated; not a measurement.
{"formula": "AgGa3As2Se2", "space_group": "P-4m2", "property": "relaxed structure and formation energy", "method": {"name": "r²SCAN", "program": "dft", "known_error": "On compounds other than oxides and halides in our tests, it missed measured formation enthalpies by 0.06 eV per atom and volumes by 1.6% on average. Its competing phases and elements may have used one too. Put on one zero, their energies agreed within 0.13 meV per atom in nine of ten, but about one magnetic run in fifty ended in another state."}, "notes": ["A learned potential took the relaxation's first steps, and DFT finished it. No distortion of lower symmetry was looked for, except any that an order of spins or orbitals brings, so the crystal may be unstable against one.", "The hull is built from a list of measured and predicted phases of these elements, in the same method. Most of those were relaxed by a learned potential and then loosely by DFT, which in a few left the potential's cell as it was.", "In our tests the cohesive energies of 22 transition metals missed by 0.4 eV per atom on average, and a compound carries its elements' errors in proportion.", "A label such as Ga1 counts that element's sites, in the structure's order.", "Our list of phases has no other structure of this formula, so none was compared.", "r²SCAN puts Cu's and Ag's filled d levels too high, so such a compound's gap is typically 0.6 to 1.1 eV too narrow, and can close."], "caution": "Some of these results are doubtful; see the notes after them.", "structure": {"cell": {"a": 3.992, "c": 11.979}, "sites": [["Ag", "1a", 0, 0, 0], ["Ga", "1d", 0, 0, 0.5], ["Ga", "2f", 0.5, 0.5, 0.2637], ["As", "2g", 0, 0.5, 0.3815], ["Se", "2g", 0, 0.5, 0.855]], "relaxed_in": "r²SCAN", "before_relaxation": {"source": "a calculated one, made by putting other elements into a structure from the Materials Project or the Crystallography Open Database and relaxing it with the learned potential PET-OMat", "space_group": "P-4m2", "cell": {"a": 4.065, "c": 12.052}, "sites": [["Ag", "1a", 0, 0, 0], ["Ga", "1d", 0, 0, 0.5], ["Ga", "2f", 0.5, 0.5, 0.2618], ["As", "2g", 0, 0.5, 0.3805], ["Se", "2g", 0, 0.5, 0.8579]]}}, "values": {"formation_energy_eV_per_atom": -0.481, "energy_above_hull_meV_per_atom": 16, "cohesive_energy_eV_per_atom": 3.25, "band_gap_eV": 0.45, "gap_is_direct": true, "least_direct_gap_eV": 0.45, "density_g_per_cm3": 5.44, "volume_Å3_per_atom": 23.86, "magnetic_order": "none", "dimensions_of_bonding": 3, "is_polar": false, "nearest_neighbours_Å": {"Ga–As": 2.44, "Ga–Se": 2.45, "Ag–Se": 2.65}, "neighbours": {"Ag": "4 Se at 2.65 Å [AgSe₄ tetrahedron, angles 98 to 116°]", "Ga1": "4 As at 2.45 Å [GaAs₄ tetrahedron]", "Ga2": "2 As at 2.44 Å and 2 Se at 2.45 Å [GaAs₂Se₂ tetrahedron]", "As": "4 Ga (2 at 2.44 and 2 at 2.45 Å)", "Se": "2 Ga at 2.45 Å and 2 Ag at 2.65 Å"}, "shortest_distances_of_other_pairs_Å": {"Ag–Ag": 3.99, "Ga–Ga": 3.99}, "lowest_mixture_of_other_formulas": [{"formula": "GaAs", "space_group": "F-43m", "share_of_atoms": 0.5, "formation_energy_eV_per_atom": -0.454, "structure_is_from": "the Materials Project"}, {"formula": "AgGaSe2", "space_group": "I-42d", "share_of_atoms": 0.5, "formation_energy_eV_per_atom": -0.542, "structure_is_from": "the Materials Project"}], "energy_above_that_mixture_meV_per_atom": 16}, "notes_on_the_results": {"notes": ["With a gap as narrow as this crystal's, r²SCAN can put the wrong valley lowest, as it does in Ge.", "Through its 4 Se, Ag shares corners with 4 Ag (Ag–Se–Ag 98°) and 8 Ga. Through its 4 As, Ga1 shares corners with 12 Ga (Ga–As–Ga 109 to 110°). Through its 2 As and 2 Se, Ga2 shares corners with 4 Ag and 8 Ga (Ga–As/Se–Ga 109 to 110°).", "The formation energy is relative to fcc Ag, α-Ga, black As (not its usual form) and trigonal Se.", "No moments survive from a start with parallel spins.", "The band gap is direct, at Γ."]}, "run_times": {"relaxation_and_ground_state": ["r²SCAN single point, 3 runs (8 atoms): from 10 s (256 k-points) to 15 s (196 k-points) on 4 vCPUs (AMD EPYC), summing to 38 s.", "r²SCAN relaxation (8 atoms, 100 k-points, 5 steps): 11 s on 4 vCPUs (AMD EPYC).", "r²SCAN single point with band energies, 2 runs (8 atoms, 128 k-points): 11 s (bands at 10 k-points) and 17 s (bands at 85 k-points) on 4 vCPUs (AMD EPYC).", "Together these used 5.1 vCPU-minutes."]}}